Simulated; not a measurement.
{"formula": "Ca2MgPt3Si4", "space_group": "P-4m2", "property": "optical response and colour of a metal", "method": {"name": "r²SCAN", "program": "dft", "known_error": "In our tests on 21 metals, its reflectance near 633 nm missed the measured one by 4 percentage points in the median, but by 19 to 28 in copper, TiN and AuAl₂, and in an earlier test by 38 in VN."}, "notes": ["The spectrum is that of independent particles, without local fields or spin–orbit coupling. The free electrons' damping isn't calculated, but taken as 0.1 eV. The transitions between bands are smeared by 0.1 eV, and their lifetimes, which would smooth peaks and dips, are left out.", "A reflectance is a flat surface's at normal incidence, and the colour is that of its mirror reflection in daylight. They and ε are means over polarisations. The film is free-standing and has that mean ε, and the sunlight is AM1.5G. The sphere is far smaller than the wavelength, and a value for a range is a mean over photon energy. The dip is the lowest clear local minimum from 390 to 750 nm, and its place is only rough.", "The lowest plasmon is taken as the first energy at which ε₁ rises through zero with an ε₂ under 2, or under 5 if that zero is sharp. The strongest peak of energy loss can lie far higher. Over 8 eV ε₁ often grazes zero, so the plasmon can be many eV wide, and another zero could have counted. Its energy hasn't been tested against measurement."], "structure": {"cell": {"a": 4.172, "c": 10.303}, "sites": [["Ca", "2g", 0, 0.5, 0.2557], ["Mg", "1a", 0, 0, 0], ["Pt", "1b", 0.5, 0.5, 0], ["Pt", "2g", 0, 0.5, 0.6199], ["Si", "1c", 0.5, 0.5, 0.5], ["Si", "1d", 0, 0, 0.5], ["Si", "2g", 0, 0.5, 0.8529]], "relaxed_in": "r²SCAN", "starting_structure": "a calculated one from the Alexandria database"}, "values": {"unscreened_plasma_energy_of_free_electrons_eV": 5.12, "least_unscreened_plasma_energy_over_polarisations_eV": 4.11, "polarisation_of_plasmon_and_onset": "across c", "lowest_plasmon_eV": 16.66, "interband_onset_eV": null, "reflectance_percent": {"450 nm": 40, "550 nm": 55, "633 nm": 62, "650 nm": 64}, "permittivity_at_633_nm": {"ε1": -8.2, "ε2": 11}, "dip_in_reflectance": {"wavelength_nm": 400, "reflectance_percent": 31}, "interband_ε2": {"0.5 eV": 55, "0.75 eV": 37, "1 eV": 26, "1.25 eV": 19, "1.5 eV": 18, "2 eV": 10, "3 eV": 6.1, "5 eV": 7.1}, "plasmonic_quality_−ε1/ε2_at_633_nm": 0.74, "colour_CIELAB": {"L*": 79, "a*": 1, "b*": 16, "C*": 16}, "sunlight_absorbed_by_an_opaque_piece_percent": 37, "daylight_through_a_10_nm_film_percent": 43, "width_of_hyperbolic_range_eV": 0.0, "absorption_of_a_small_sphere_in_water_um2_per_um3": {"400 to 700 nm": 30, "700 to 1350 nm": 5.9}, "mean_interband_ε2_from_800_to_2500_nm": 29}, "ground_state": {"method": "r²SCAN", "program": "dft", "energy_above_hull_meV_per_atom": 41, "magnetic_order": "none"}, "notes_on_the_results": {"notes": ["The free electrons' plasma energy is 5.12 eV (5.6 across c and 4.1 along c). The plasmon is given for light polarised across c, where the crystal conducts best. That polarisation's ε₁ first rises through zero at 2.81 eV, but with an ε₂ of 6.6 that is too damped to count as a plasmon. The lowest zero that is sharp, or has little loss, is the plasmon at 16.66 eV.", "Up to 8 eV, the mean ε₂ of the transitions between bands has a local peak of 8.2 at 3.8 eV. For light polarised across c, the ε₂ of the transitions between bands is already over 1 at 0.3 eV, the lowest energy that is looked at, so no onset is given. A clear window, in which it stays under 1 just above the plasmon, is looked for only where the plasmon lies under 5 eV.", "At 633 nm, depending on the polarisation, it reflects 59% across c and 68% along c, a contrast of 9 points.", "Between 0.5 and 5 eV, a small sphere of it in water absorbs with its most prominent peak at 2.80 eV, where its cross-section for each volume is 41 μm² per μm³ and ε is −2.1 + 5.5i for the polarisation that absorbs most. By 5 eV that cross-section has risen further, to 59. The sphere's plasmon needs ε₁ near −3.5 and a small ε₂.", "From 4.95 eV to 6.49 eV, ε₁ is negative for one polarisation and positive for another, and that is the widest of several such stretches. But to count as hyperbolic it has to be larger in size than ε₂ in both, and no such range is 0.05 eV wide. Within that stretch it comes nearest at 5.40 eV, where ε is 0.91 + 5.9i across c and −2.3 + 7.6i along c."]}, "run_times": {"this_property": ["r²SCAN single point with independent-particle optics (10 atoms, 384 k-points, 192-point k-mesh for the optics, 131 bands, k·p interpolation between the k-points): 99 s on 4 vCPUs (AMD EPYC)."]}}